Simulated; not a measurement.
{"formula": "YTaRh2Sb2", "space_group": "Pmn2_1", "property": "Mössbauer parameters", "of": {"nucleus": "121Sb"}, "method": {"name": "r²SCAN", "program": "dft", "known_error": "In our tests its isomer shifts missed 16 measured ones by 0.5 mm/s on average, and its quadrupole couplings missed 83 measured ones of various elements, three of them Sb's, by 10% in the median."}, "notes": ["The parameters are for atoms at rest. Velocities are for the γ ray of 37.13 keV. The coupling is eQVzz, for the ground level's tabulated quadrupole moment Q of −543 mb (Stone, IAEA, INDC(NDS)-0833, 2021). A site's number counts its element's sites in the structure's order.", "The isomer shift is against InSb, from the density at the nucleus by a straight line that is fitted to the measured shifts of 16 sites. In our tests that line put InSb itself at +0.47 mm/s, and not at zero. How well it ranks similar crystals hasn't been tested.", "Spin–orbit coupling is left out, which can move the gradients at and beside Ta and Sb. In our tests it moved some heavy elements' by next to nothing, and Bi's in Bi₂Se₃ by over half.", "Where the asymmetry is near 1, the signs and Vzz's axis say little.", "The remaining notes are on the crystal's structure and ground state.", "With spin–orbit coupling a gap in r²SCAN is usually too narrow, so it needn't be nearer the real one than the gap without."], "caution": "Some of these results are doubtful; see the notes after them.", "structure": {"cell": {"a": 4.467, "b": 8.98, "c": 6.334}, "sites": [["Y", "2a", 0, 0.123, 0], ["Ta", "2a", 0, 0.6198, 0.0126], ["Rh", "2a", 0, 0.3917, 0.2735], ["Rh", "2a", 0, 0.8479, 0.2332], ["Sb", "2a", 0, 0.1309, 0.4958], ["Sb", "2a", 0, 0.6245, 0.5222]], "relaxed_in": "r²SCAN", "starting_structure": "a calculated one from the Open Quantum Materials Database"}, "values": {"sites": {"Sb1": {"isomer_shift_mm_per_s": 2.16, "quadrupole_coupling_mm_per_s": 2.77, "Vzz_1e21_V_per_m2": 6.31, "asymmetry": 1.0}, "Sb2": {"isomer_shift_mm_per_s": 2.47, "quadrupole_coupling_mm_per_s": 2.17, "Vzz_1e21_V_per_m2": -4.96, "asymmetry": 0.84, "Vzz_axis": "at 43° to its shortest bond (to Rh)"}}, "mean_isomer_shift_mm_per_s": 2.32}, "ground_state": {"method": "r²SCAN", "program": "dft", "energy_above_hull_meV_per_atom": 0, "magnetic_order": "none"}, "notes_on_the_results": {"notes": ["At Sb1 the asymmetry is so near 1 that the quadrupole coupling and Vzz have no sign.", "By Löwdin's projections, Sb1's valence shell holds 1.50 s and 3.71 p electrons, of which the p orbital along the axis of Vzz holds 1.22 electrons, and the two across it 1.24 each on average; Sb2's valence shell holds 1.50 s and 3.63 p electrons, of which the p orbital along the axis of Vzz holds 1.22 electrons, and the two across it 1.20 each on average. These counts move charge from anions to cations, so they compare only between sites with like neighbours, and to about 0.03 electron. In our tests an imbalance of under 0.2 electron followed the gradient poorly. In a few test crystals an s electron was worth about −19 mm/s of shift, and a p electron +1.", "The remaining notes are on the crystal's structure and ground state.", "Without spin–orbit coupling, a narrow gap in r²SCAN of a compound of Sb, Te, Hg or Tl can be too wide as well as too narrow."]}, "run_times": {"this_property": ["r²SCAN single point with electric field gradients (12 atoms, 144 k-points): 29 s on 4 vCPUs (AMD EPYC).", "r²SCAN single point (12 atoms, 144 k-points): 43 s on 4 vCPUs (AMD EPYC).", "Together these used 4.8 vCPU-minutes."]}}